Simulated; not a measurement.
{"formula": "Mg2Zn3SeS4", "space_group": "I-4m2", "property": "point defect", "of": {"defect": "F on S's site", "site": ["S", "4f", 0, 0.5, 0.6403]}, "method": {"name": "r²SCAN supercell at one k-point, searched from several starting structures in PBEsol, corrected for its size, and set against HSE06's band edges", "program": "VASP 6.6.1, with our DFT code for the band edges and the permittivity, and pydefect 0.10.1 for the correction"}, "notes": ["The remaining notes are on the crystal's structure and ground state.", "The gap in r²SCAN is typically 20 to 30% too narrow, by our tests."], "caution": "Some of these results are doubtful; see the notes after them.", "values": {"host_band_gap_eV": 3.53, "stable_charges": [1, -1], "transition_levels": [{"charges": "+1/-1", "above_valence_band_eV": 2.8, "below_conduction_band_eV": 0.73}], "formation_energy_with_fermi_level_at_valence_band_top_eV": {"+1": -0.73, "0": 2.45, "-1": 4.87}, "formation_energy_with_fermi_level_in_mid_gap_eV": 1.04, "growth_for_these_energies": {"favours_the_defect": "most", "chemical_potentials_from_elements_at_0_K_eV": {"F": -5.06, "S": -1.96}, "in_equilibrium_with": ["the phases into which the crystal would decompose, in its place", "elemental Zn", "solid MgS from the Materials Project", "solid ZnS from the Materials Project", "solid MgF₂ from the Materials Project"]}, "capture_of_a_carrier": {"charge_before": -1, "captures": "hole", "zero_phonon_line_eV": 2.43, "relaxation_energy_eV": 1.06, "mean_phonon_energy_meV": 22, "huang_rhys_factor": 48.3, "classical_barrier_to_nonradiative_capture_eV": 0.44, "emission_peak_if_radiative_eV": 1.37, "emission_width_at_300_K_eV": 0.57}}, "structure": {"cell": {"a": 3.917, "c": 27.898}, "sites": [["Mg", "4e", 0, 0, 0.1925], ["Zn", "2a", 0, 0, 0], ["Zn", "4e", 0, 0, 0.4066], ["Se", "2c", 0, 0.5, 0.25], ["S", "4f", 0, 0.5, 0.0467], ["S", "4f", 0, 0.5, 0.6403]], "relaxed_in": "r²SCAN", "starting_structure": "a calculated one, made by putting other elements into a structure from the Materials Project or the Crystallography Open Database and relaxing it with the learned potential PET-OMat"}, "ground_state": {"method": "r²SCAN", "program": "our DFT code", "energy_above_hull_meV_per_atom": 41, "magnetic_order": "none"}, "notes_on_the_results": {"notes": ["Charges from +1 to −1 were calculated, in a supercell of 90 atoms whose images lie 11.7 Å apart. There, at one mean-value k-point, away from Γ, VASP relaxed 13 defect structures with PBEsol, and then, with r²SCAN, the best at each charge that the defect held. A relaxation stops, often at its first step in the second functional, once it is predicted to gain under 4 meV more in the first or 8 meV in the second, and that gain is counted. One that runs out of steps may have up to 50 meV left. The size correction (after Kumagai and Oba) uses a static permittivity of 7.5 to 7.9 by axis. Of two sites it is on the one that is lowest at a charge of +1, by 1.18 eV in PBEsol. Its other charges were started only there, and on another site its levels may differ.", "Aligned by the mean electrostatic potential, HSE06's valence-band top lies 0.45 eV below r²SCAN's, and its conduction-band bottom 0.12 eV above r²SCAN's, whose gap is 2.96 eV with the supercell's settings. Unless it is said below, a deep level stays put while those edges move, so its depth changes by that edge's shift.", "The level (+1/−1) takes more than one electron at once (negative U), and there the charge 0 lies 0.37 eV higher.", "At a charge of +1, it has 2 Mg at 1.93 Å, where S had 2 Zn at 2.36 Å and 2 Mg at 2.44 Å (of which 2 Zn are now 3.36 Å away), and lies 0.7 Å off the site. At a charge of −1, it has 2 Mg at 1.88 Å, where S had 2 Zn at 2.36 Å and 2 Mg at 2.44 Å (of which 2 Zn are now 2.94 to 3.05 Å away), and lies 1.2 Å off the site, and one Zn atom has moved 0.9 Å off its site.", "These energies put the crystal 41 meV per atom above its competing phases of other formulas, so it is taken as level with them, which narrows the chemical potentials' range or fixes them.", "At a charge of −1 the defect can capture a hole from the valence-band top, which frees 2.43 eV. The atoms then move, by 9.4 amu^½ Å in mass-weighted distance, and give 1.06 eV to phonons, so the emission peaks at 1.37 eV. Of that relaxation, 0.11 eV is the correction for the cell's size, mostly for the ions' polarisation beyond it. The motion and its forces are only those within the cell. By the forces that set off that motion, the phonons' mean energy is 22 meV, and so the Huang–Rhys factor is 48. That makes the band 0.36 eV wide at half its height in the cold, and 0.57 eV at 300 K. The two states' parabolas cross 0.44 eV up, which is the classical barrier to capture without light. Any error in HSE06's gap passes into these energies. This capture is at the level (0/−1), 2.43 eV above the valence-band top and 1.10 eV below the conduction-band bottom. That isn't among the levels above, since the state at a charge of 0 misses being stable by 0.37 eV where it comes nearest. In that state, with one unpaired electron and 33% of the atoms' spin on one Zn, it has 2 Mg at 1.91 Å, where S had 2 Zn at 2.36 Å and 2 Mg at 2.44 Å (of which 2 Zn are now 2.98 Å away), and lies 0.8 Å off the site. Stiff modes rule the phonons' mean energy, so the Huang–Rhys factor is a lower bound. In our tests in GaN, this method's emission peaks were 0.15 to 0.9 eV too low.", "F₂ is taken as no richer than at 1000 K and 1 bar, and all else is at 0 K. With the Fermi level less than 0.73 eV above the valence-band top its energy is below zero, so it would form until it had pushed the Fermi level back.", "Only the nearest neighbours are listed, so longer bonds may be left out. HSE06 often makes so wide a gap too narrow, by a few tenths of an eV or, in the widest, by over 2 eV, so levels may lie further from one edge or both than is given, and one just inside the true gap may be missed. The edges' error also passes into the formation energies of charged states, and of those with a shallow or localised carrier."], "on_the_method": {"known_error": "Twenty donors' levels were 0.15 eV from measured ones on average, but the seven deeper than 0.1 eV were 0.4 off and the worst 1.4; formation energies were 0.5 eV off for Schottky and Frenkel pairs, nearly all in halides, and a like calculation of neutral oxygen vacancies was 0.8 eV off."}}, "run_times": {"this_property": ["Our DFT code, r²SCAN single point (10 atoms, 49 k-points): 7 s on 4 vCPUs (AMD EPYC).", "Our DFT code, HSE06 single point with band energies (10 atoms, 49 k-points, bands at 2 k-points): 62 s on 16 vCPUs (AMD EPYC).", "Our DFT code, r²SCAN single point with band energies (10 atoms, 144 k-points, bands at 4 k-points): 10 s on 4 vCPUs (AMD EPYC).", "Our DFT code, r²SCAN DFPT Γ-point phonons, permittivity and Born charges with their ground state (10 atoms, 81 k-points, further k-points of its own for the field's response): 51 s on 4 vCPUs (AMD EPYC 9R45).", "pydefect, finite-size charge corrections, 16 runs: 2 to 5 s each on 4 vCPUs (AMD EPYC), summing to 41 s.", "Its runs, timed or not, include those on the perfect crystal, and any on an element, but not those behind its hull of competing phases."]}}